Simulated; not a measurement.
{"formula": "SbS2", "space_group": "C2/m", "property": "one free layer's structure and bands, and the energy to peel it off the crystal", "method": {"name": "r²SCAN+rVV10, with HSE06 for the gap that is marked so", "program": "dft", "known_error": "In our tests its exfoliation energies lay within the wide scatter of measurements for three crystals and 35% under the one measurement for a fourth, the gaps of 11 monolayers were on average a fifth narrower than tunnelling spectra give on a substrate (which itself narrows them), and the ionisation energies of three dichalcogenides were within 0.15 eV of the usual values on a substrate, so that with the narrow gaps their affinities came out 0.4 to 0.6 eV too large, while wide-gap BN's ionisation energy was 1.5 eV too small. Those tests were all without HSE06."}, "notes": ["Here k is in the reciprocal vectors of the layer's cell.", "The layer's other figures leave out spin–orbit coupling.", "The shortest contact between the crystal's layers is S–S.", "The layer was relaxed with about 14 Å of vacuum between its images, keeping its symmetry, and wasn't tested for distortions or unstable vibrations. Its cell is converged to about 0.3% by its stress, with any steps made between relaxations in fixed cells.", "The space group and the ground state are the bulk crystal's, as are the sizes of the errors in the later notes, though their warnings about the method hold for the layer too.", "The remaining notes are on the crystal's structure and ground state.", "The gap in r²SCAN+rVV10 is typically 20 to 30% too narrow, by our tests."], "caution": "Some of these results are doubtful; see the notes after them.", "structure": {"free_layer": {"layer_group_in_its_standard_setting": "c2/m11", "cell": {"a": 3.896, "b": 7.719, "gamma": 104.62}, "columns": ["element", "x", "y", "height_Å"], "atoms": [["Sb", 0.352, 0.704, -0.591], ["Sb", 0.648, 0.296, 0.591], ["S", 0.7369, 0.4737, -1.454], ["S", 0.0513, 0.1026, -0.708], ["S", 0.9487, 0.8974, 0.708], ["S", 0.2631, 0.5263, 1.454]], "relaxed_in": "r²SCAN+rVV10"}, "bulk_crystal": {"cell": {"a": 15.302, "b": 3.91, "c": 11.586, "beta": 124.03}, "sites": [["Sb", "4i", 0.1174, 0, 0.4148], ["Sb", "4i", 0.1868, 0, 0.0783], ["S", "4i", 0.168, 0, 0.8527], ["S", "4i", 0.2874, 0, 0.6442], ["S", "4i", 0.4187, 0, 0.4486], ["S", "4i", 0.4686, 0, 0.0597]], "relaxed_in": "r²SCAN+rVV10", "starting_structure": "a calculated one from the Open Quantum Materials Database"}}, "values": {"exfoliation_energy_meV_per_Å2": 22.1, "exfoliation_energy_meV_per_atom": 110, "layer_band_gap_eV": 1.7, "layer_gap_is_direct": false, "layer_least_direct_gap_eV": 2.29, "layer_valence_top_at": "a point near k = (0.19, 0.4)", "layer_conduction_bottom_at": "k = (0, 0.5)", "layer_band_gap_hse06_eV": 2.12, "layer_band_gap_with_spin_orbit_eV": 1.65, "layer_ionisation_energy_eV": 5.57, "layer_electron_affinity_eV": 3.86, "layer_magnetic_order": "none", "layer_thickness_between_outermost_nuclei_Å": 2.91, "layer_strain_when_freed_percent": {"least": -2.4, "greatest": -0.4}, "layer_spacing_in_the_crystal_Å": 4.8, "shortest_contact_between_layers_Å": 3.37}, "ground_state": {"method": "r²SCAN+rVV10", "program": "dft", "energy_above_hull_meV_per_atom": 7, "magnetic_order": "none"}, "notes_on_the_results": {"notes": ["Where the edges lie is less sure than the gap, since other valleys may come close.", "In HSE06, by the DFT code, at the same positions and without spin–orbit coupling, the layer's gap is 2.12 eV, indirect by 0.68 eV. The crystal's gap in HSE06 is 1.72 eV.", "In the DFT code's r²SCAN+rVV10, the layer's gap is 1.65 eV with spin–orbit coupling and 1.70 eV without."]}, "run_times": {"this_property": ["r²SCAN+rVV10 single point, 13 runs: from 5 s (6 atoms, 15 k-points, cell with vacuum) to 20 s (12 atoms, 54 k-points) on 4 vCPUs (AMD EPYC), summing to 2.6 min.", "r²SCAN+rVV10 relaxation in a fixed cell, 10 runs (6 atoms, 18 k-points, cell with vacuum): from 9 s (6 steps) to 18 s (8 steps) on 4 vCPUs (AMD EPYC), summing to 2.2 min.", "r²SCAN+rVV10 single point with band energies, 2 runs (6 atoms, 18 k-points, bands at 64 k-points, cell with vacuum): 7 to 8 s each on 16 vCPUs (AMD EPYC).", "r²SCAN+rVV10 single point with band energies, 4 runs (6 atoms, 18 k-points, cell with vacuum): from 7 s (bands at 15 k-points) to 15 s (bands at 45 k-points) on 4 vCPUs (AMD EPYC), summing to 42 s.", "HSE06 single point with band energies, 2 runs: 17 s (6 atoms, 20 k-points, bands at 2 k-points) and 48 s (12 atoms, 54 k-points, bands at 5 k-points) on 16 vCPUs.", "r²SCAN+rVV10+SOC single point with band energies (6 atoms, 15 k-points, bands at 12 k-points, cell with vacuum): 11 s on 16 vCPUs (AMD EPYC).", "Together these used 46 vCPU-minutes."]}}